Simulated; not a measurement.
{"formula": "La3CuSiS7", "space_group": "P6_3", "property": "self-trapping of a carrier as a small polaron", "of": {"carrier": "electron"}, "method": {"name": "r²SCAN supercell at one k-point, searched from several distortions in PBEsol, with the carrier's self-interaction avoided by taking its energy from an orbital of the distorted, neutral cell and its forces from a run with a twentieth of it", "program": "VASP 6.6.1, with our DFT code for the permittivities", "known_error": "In 34 cases in oxides and halides, of which only three were free holes, it agreed with measurement on whether a carrier traps itself."}, "notes": ["Only a few of the crystal's bonds and sites were distorted, so a trap elsewhere isn't ruled out.", "The remaining notes are on the crystal's structure and ground state.", "r²SCAN puts Cu's and Ag's filled d levels too high, so such a compound's gap is typically 0.6 to 1.1 eV too narrow, and can close."], "caution": "Some of these results are doubtful; see the notes after them.", "values": {"trapping_energy_eV": 0.0}, "structure": {"cell": {"a": 10.358, "c": 5.851}, "sites": [["La", "6c", 0.1233, 0.3568, 0], ["Cu", "2a", 0, 0, 0.0223], ["Si", "2b", "1/3", "2/3", 0.4138], ["S", "2b", "1/3", "2/3", 0.7732], ["S", "6c", 0.0843, 0.2466, 0.5135], ["S", "6c", 0.1161, 0.5899, 0.2752]], "relaxed_in": "r²SCAN", "starting_structure": "a calculated one from the Materials Project"}, "ground_state": {"method": "r²SCAN", "program": "our DFT code", "energy_above_hull_meV_per_atom": 0, "magnetic_order": "none"}, "notes_on_the_results": {"notes": ["The supercell has 48 atoms, and its images lie 10.4 Å apart. In that cell, at one mean-value k-point, away from Γ, VASP relaxed one starting distortion with PBEsol, in which it never bound the electron, and then that one with r²SCAN. In r²SCAN, at that k-point, the undistorted cell's lowest empty orbital is 90% on La and 8% on S, counting only what lies within spheres about the atoms, which would miss much of it if it is s-like.", "No self-trapped electron was found. From the likeliest starting structure it spread too far to count as localised in both functionals, even when the forces that it exerts on the atoms were artificially increased. So the trapping energy is given as 0. A large polaron, wider than the cell, isn't ruled out.", "A starting distortion around a single atom was calculated for La, and for no other element. Much of the conduction-band bottom lies on La, whose 4f levels r²SCAN puts too low, so the result is less certain than usual."]}, "run_times": {"this_property": ["Our DFT code, r²SCAN single point (24 atoms, 36 k-points): 25 s on 4 vCPUs (AMD EPYC).", "Our DFT code, r²SCAN DFPT Γ-point phonons, permittivity and Born charges with their ground state (24 atoms, 45 k-points, further k-points of its own for the field's response): 2.7 min on 16 vCPUs (AMD EPYC).", "pydefect, finite-size charge corrections: 3 s on 4 vCPUs (AMD EPYC)."]}}